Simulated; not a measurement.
{"material": "amorphous Fe₆₂B₃₃Ni₅", "nominal_atomic_percent": {"B": 33.0, "Fe": 62.0, "Ni": 5.0}, "how_its_cells_were_made": "The learned potential PET-OMat-S 1.0 cooled 4 melts of about 100 atoms (starting temperature 2400 to 2500 K) at 66 to 68 K/ps, with its pressure corrected to DFT's, to 45% of their starting temperature, and then to 300 K in a few ps. VASP, in r²SCAN at one k-point, with collinear spin from a ferromagnetic start, then relaxed each glass's atoms and volume at 0 K. So fast a quench leaves more disorder than a real glass has, and the composition may really crystallise or unmix.", "cell": "Number 3 of 4. One cell's values scatter about the glass's.", "atoms_in_the_cell": {"B": 32, "Fe": 61, "Ni": 5}, "structure": {"method": "A learned potential's quench, relaxed in r²SCAN by VASP.", "cubic_cell_side_angstrom": 9.8, "positions_angstrom": {"B": [[3.34, 8.78, 9.75], [0.79, 0.8, 6.47], [5.91, 1.25, 7.44], [1.16, 7.69, 7.79], [3.02, 8.22, 1.61], [5.03, 7.08, 8.0], [2.44, 6.05, 8.57], [7.79, 0.32, 4.45], [1.05, 0.86, 2.87], [7.74, 9.15, 8.2], [6.2, 4.34, 7.32], [6.03, 3.67, 1.33], [2.31, 7.1, 4.51], [1.51, 5.31, 0.16], [3.25, 4.37, 2.51], [4.33, 3.27, 1.58], [6.63, 6.55, 1.0], [4.0, 1.52, 1.02], [8.45, 8.79, 3.36], [9.11, 4.88, 2.99], [8.36, 1.94, 4.67], [6.96, 0.53, 1.33], [5.37, 8.8, 4.94], [4.94, 8.59, 8.98], [8.09, 6.13, 9.76], [9.01, 3.38, 1.94], [9.33, 3.77, 7.59], [5.84, 7.5, 2.18], [3.53, 3.23, 8.15], [0.17, 4.87, 6.38], [3.89, 1.9, 5.32], [7.85, 7.67, 7.29]], "Fe": [[3.58, 5.47, 4.29], [6.37, 0.43, 9.21], [0.19, 7.36, 3.91], [0.13, 1.93, 8.25], [8.02, 5.34, 7.77], [5.13, 2.79, 9.39], [3.24, 7.99, 7.88], [1.74, 7.49, 0.14], [6.73, 7.51, 8.98], [6.0, 6.78, 4.25], [2.48, 1.75, 7.1], [5.69, 1.77, 2.21], [4.21, 7.23, 5.86], [2.85, 3.73, 5.75], [4.01, 0.71, 8.66], [9.22, 7.87, 9.11], [0.97, 5.07, 4.41], [7.8, 3.56, 5.91], [7.67, 4.83, 1.46], [0.39, 1.83, 1.12], [8.73, 0.43, 9.64], [2.05, 1.29, 4.73], [6.06, 5.11, 9.33], [4.43, 6.92, 0.5], [4.18, 0.52, 3.66], [9.45, 9.09, 7.12], [1.77, 8.67, 5.91], [9.73, 6.24, 1.27], [7.68, 8.47, 1.21], [9.79, 0.17, 4.6], [5.65, 4.59, 5.23], [8.0, 1.04, 6.6], [7.59, 8.28, 5.29], [6.38, 6.38, 6.63], [2.6, 2.36, 2.5], [2.41, 0.32, 1.21], [3.44, 4.66, 0.24], [6.39, 9.22, 3.2], [4.11, 7.86, 3.34], [3.94, 0.03, 6.12], [5.9, 8.92, 7.08], [4.47, 3.12, 3.84], [1.41, 9.72, 8.81], [4.18, 5.2, 7.63], [4.94, 9.28, 1.23], [5.25, 5.35, 2.35], [7.59, 2.46, 0.72], [0.33, 5.87, 8.39], [0.24, 8.89, 1.69], [7.24, 3.41, 3.38], [1.22, 4.22, 1.89], [7.87, 6.82, 2.83], [0.2, 2.73, 3.58], [6.04, 1.23, 5.13], [2.31, 2.44, 9.65], [0.32, 2.73, 5.92], [9.51, 6.94, 6.23], [2.37, 6.33, 2.32], [4.95, 2.78, 6.78], [1.69, 4.05, 7.92], [9.49, 3.96, 9.69]], "Ni": [[7.3, 2.8, 8.16], [2.03, 6.15, 6.45], [8.21, 5.56, 4.79], [2.03, 8.9, 3.38], [8.39, 0.96, 2.63]]}}, "density": {"method": "The volume that VASP's r²SCAN gave after the learned potential's quench.", "known_error": "Against 31 measured amorphous metals it was 3% high on average, and its root-mean-square error in a change was 9%.", "g_per_cm3": 7.14}}